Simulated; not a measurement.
{"formula": "NiIrSn4", "space_group": "P4/mmm", "property": "orbital make-up of the electronic states", "method": {"name": "r²SCAN, with Löwdin's projections of the states", "program": "our DFT code", "known_error": "In our tests on 61 crystals, our DFT code and VASP agreed within 0.05 eV on a centre and 1 point on a share nine times in ten, but another choice of orbitals often changes a share by 10 to 60% of itself, and typically moves a centre by 0.1 eV, or by 0.3 for an early metal's d and 0.7 for a metal's p."}, "notes": ["Our DFT code projects the states on free atoms' orbitals, made orthogonal by Löwdin's method, and our own script averages over energy, so counts and shares are approximate.", "A shell's centre is the mean energy of the middle 80% of its filled states, over all its element's atoms, and its marks are the means around their 10% and 90% points. Its count includes its share of the bonds, so a formally empty shell has one too.", "Energies are from the Fermi level, and states are counted down to −12 eV, or −17 for Sn 5s and Sn 5p. A shell may have gaps between its marks, so its centre is a mean and needn't be a level. Weight in a distant band can pull a mark far out, and the centre too.", "Densities of states are of both spins, and are converged to about 5%, except beside narrow peaks and in dips. Those at the Fermi level are averaged over about 0.1 eV, so beside a steep edge they take in its tail.", "The rest of the states lies in shells that aren't named, such as most elements' outer s, or in no orbital, as between the atoms. Most metals' empty p shells aren't projected on, so their neighbours' counts and shares take in part of that weight.", "These states are calculated without spin–orbit coupling, which would split Ir 5d and Sn 5p.", "The remaining notes are on the crystal's structure and ground state.", "r²SCAN puts grey tin, the reference for Sn, about 0.1 eV per atom too far below white tin, the metal (against the real difference in Mehl et al., arXiv:2010.07168). So a metal's formation energy can be about 0.1 eV too high for each Sn atom, as our fit to measured intermetallics also finds, with a wide scatter. That changes its energy above the hull only where elemental Sn is a competing phase."], "structure": {"cell": {"a": 4.459, "c": 6.257}, "sites": [["Ni", "1a", 0, 0, 0], ["Ir", "1d", 0.5, 0.5, 0.5], ["Sn", "4i", 0, 0.5, 0.2441]], "relaxed_in": "r²SCAN", "starting_structure": "a calculated one from the Alexandria database"}, "values": {"filled_shells": {"Ni 3d": {"electrons_per_atom": 8.9, "centre_eV": -2.16, "lower_mark_eV": -3.4, "upper_mark_eV": -1.3}, "Ir 5d": {"electrons_per_atom": 8.2, "centre_eV": -3.04, "lower_mark_eV": -5.4, "upper_mark_eV": -1.4}, "Sn 5s": {"electrons_per_atom": 1.4, "centre_eV": -7.89, "lower_mark_eV": -10.7, "upper_mark_eV": -2.9}, "Sn 5p": {"electrons_per_atom": 2.6, "centre_eV": -3.96, "lower_mark_eV": -8.5, "upper_mark_eV": -0.9}}, "states_at_the_fermi_level_per_eV_per_atom": 0.29, "mean_states_per_eV_per_atom_in_ranges_from_the_fermi_level": {"−1.5 to 0 eV": 0.53, "−0.3 to 0 eV": 0.28, "0 to 0.3 eV": 0.28, "0 to 1.5 eV": 0.39}, "shares_at_the_fermi_level_percent": {"Sn 5p": 47, "Ni 3d": 18, "Sn 5s": 14, "Ir 5d": 12, "the rest": 8}, "states_at_the_fermi_level_per_eV_per_atom_of_its_element": {"Ni 3d": 0.32, "Ir 5d": 0.21, "Sn 5s": 0.062, "Sn 5p": 0.2}}, "ground_state": {"method": "r²SCAN", "program": "our DFT code", "energy_above_hull_meV_per_atom": 1, "magnetic_order": "none"}, "notes_on_the_results": {"notes": ["Within 1.5 eV of the Fermi level the density of states, per eV and atom and averaged over about 0.1 eV, is highest (0.86) at the lower end of that range. Within 1.5 eV of the Fermi level it is lowest (0.27) at +0.25 eV."]}, "run_times": {"this_property": ["Our DFT code, r²SCAN single point with density of states (6 atoms, 384 k-points, 2,475-point k-mesh for the density of states): 39 s on 4 vCPUs (AMD EPYC)."]}}